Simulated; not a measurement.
{"formula": "TlAg2IrBr8", "space_group": "P2/m", "property": "relaxed structure and formation energy", "method": {"name": "r²SCAN+rVV10", "program": "dft", "known_error": "On layered crystals in our tests, it missed measured formation enthalpies by 0.08 eV per atom and volumes by 1.9% on average. Its competing phases and elements may have used any of our builds. Put on one zero, their energies agreed within 0.13 meV per atom in nine of ten, but about one magnetic run in fifty ended in another state."}, "notes": ["A learned potential took the relaxation's first steps, and DFT finished it. No distortion of lower symmetry was looked for, except any that an order of spins or orbitals brings, so the crystal may be unstable against one.", "The values with spin–orbit coupling rest on a further run, with no atom moved. All the others leave it out.", "The hull is built from a list of measured and predicted phases of these elements, in the same method. Most of those were relaxed by a learned potential and then loosely by DFT, which in a few left the potential's cell as it was.", "In our tests the cohesive energies of 22 transition metals missed by 0.4 eV per atom on average, and a compound carries its elements' errors in proportion.", "Without spin–orbit coupling, which lowers free atoms of Tl, Pb, Bi and Po, the cohesive energy is too high.", "A label such as Br1 counts that element's sites, in the structure's order.", "The formation energy is relative to hcp Tl, fcc Ag, fcc Ir and solid Br₂.", "Our list of phases has no other structure of this formula, so none was compared.", "r²SCAN+rVV10 puts Cu's and Ag's filled d levels too high, so such a compound's gap is typically 1 to 2 eV too narrow, and can close."], "caution": "Some of these results are doubtful; see the notes after them.", "structure": {"cell": {"a": 5.963, "b": 7.942, "c": 6.965, "beta": 92.12}, "sites": [["Tl", "1a", 0, 0, 0], ["Ag", "2k", 0, 0.2448, 0.5], ["Ir", "1b", 0, 0.5, 0], ["Br", "2m", 0.2732, 0, 0.6821], ["Br", "2n", 0.2352, 0.5, 0.7101], ["Br", "4o", 0.2451, 0.2802, 0.1504]], "relaxed_in": "r²SCAN+rVV10", "before_relaxation": {"source": "a calculated one from the Alexandria database", "space_group": "P2/m", "cell": {"a": 6.421, "b": 8.116, "c": 7.229, "beta": 92.76}, "sites": [["Tl", "1a", 0, 0, 0], ["Ag", "2k", 0, 0.2499, 0.5], ["Ir", "1b", 0, 0.5, 0], ["Br", "2m", 0.2405, 0, 0.6832], ["Br", "2n", 0.2122, 0.5, 0.7159], ["Br", "4o", 0.2313, 0.2833, 0.1442]]}}, "values": {"formation_energy_eV_per_atom": -0.468, "energy_above_hull_meV_per_atom": 1, "cohesive_energy_eV_per_atom": 2.81, "band_gap_eV": 0.4, "gap_is_direct": true, "least_direct_gap_eV": 0.4, "density_g_per_cm3": 6.31, "volume_Å3_per_atom": 27.47, "magnetic_order": "none", "formation_energy_with_spin_orbit_eV_per_atom": -0.46, "band_gap_with_spin_orbit_eV": 0.45, "least_direct_gap_with_spin_orbit_eV": 0.45, "dimensions_of_bonding": 2, "is_polar": false, "nearest_neighbours_Å": {"Ir–Br": 2.48, "Tl–Br": 2.8, "Ag–Br": 2.81}, "neighbours": {"Tl": "6 Br (2 at 2.80 and 4 at 2.84 Å) [TlBr₆ octahedron, angles 77 to 103°]", "Ag": "6 Br (2 at 2.81, 2 at 2.84 and 2 at 2.90 Å) [AgBr₆ octahedron, angles 76 to 98°]", "Ir": "6 Br (4 at 2.48 and 2 at 2.50 Å) [IrBr₆ octahedron]", "Br1": "1 Tl at 2.80 Å and 2 Ag at 2.81 Å", "Br2": "1 Ir at 2.50 Å and 2 Ag at 2.84 Å", "Br3": "1 Ir at 2.48 Å, 1 Tl at 2.84 Å and 1 Ag at 2.90 Å"}, "shortest_distances_of_other_pairs_Å": {"Ag–Ag": 3.89, "Tl–Ir": 3.97, "Tl–Ag": 3.99}, "lowest_mixture_of_other_formulas": [{"formula": "Ag5Br6", "space_group": "C2/m", "share_of_atoms": 0.367, "formation_energy_eV_per_atom": -0.418, "structure_is_from": "Alexandria"}, {"formula": "IrBr3", "space_group": "C2/m", "share_of_atoms": 0.289, "formation_energy_eV_per_atom": -0.386, "structure_is_from": "the Materials Project"}, {"formula": "TlBr3", "space_group": "C2/m", "share_of_atoms": 0.244, "formation_energy_eV_per_atom": -0.577, "structure_is_by_analogy": true}, {"formula": "Tl2IrBr6", "space_group": "P4/mnc", "share_of_atoms": 0.1, "formation_energy_eV_per_atom": -0.638, "structure_is_by_analogy": true}], "energy_above_that_mixture_meV_per_atom": 1}, "notes_on_the_results": {"notes": ["With a gap as narrow as this crystal's, r²SCAN+rVV10 can put the wrong valley lowest, as it does in Ge.", "Through its 6 Br, Tl shares edges with 4 Ag and 2 Ir. Through its 6 Br, Ag shares edges with 2 Tl, 2 Ag and 2 Ir. Through its 6 Br, Ir shares edges with 2 Tl and 4 Ag.", "The strongest bonds, judged by their lengths, form layers, and the shortest contact between those is Br–Br at 3.66 Å.", "No lower state came from starting with parallel or opposed spins.", "The band gap is direct, at Γ.", "Spin–orbit coupling changes the gap by at most a third, and on average narrows the direct gaps by under a third of the least one, so the bands are taken not to be inverted by it."]}, "run_times": {"relaxation_and_ground_state": ["The learned potential PET-MAD, first guess at the structure, which DFT may not use (12 atoms): 12 s on 4 vCPUs (AMD EPYC).", "r²SCAN+rVV10 single point, 4 runs (12 atoms): from 13 s (40 k-points) to 20 s (36 k-points, spin-polarised) on 4 vCPUs, summing to 61 s.", "r²SCAN+rVV10 single point (12 atoms, 128 k-points): 10 s on 16 vCPUs (Intel Xeon).", "r²SCAN+rVV10 relaxation, 2 runs (12 atoms): 9 s (120 k-points, 2 steps) and 13 s (60 k-points, 8 steps) on 16 vCPUs.", "r²SCAN+rVV10 single point with band energies, 2 runs (12 atoms, 72 k-points): 6 s (bands at 130 k-points) and 10 s (bands at 31 k-points) on 16 vCPUs.", "r²SCAN+rVV10+SOC single point with band energies, 2 runs (12 atoms, 40 k-points): 12 s (bands at 12 k-points) and 18 s (with a search for the band edges over many further k-points) on 16 vCPUs (Intel Xeon).", "Together these used 26 vCPU-minutes."]}}